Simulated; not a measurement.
{"formula": "PoSe", "space_group": "P1", "property": "orbital make-up of the electronic states", "method": {"name": "r²SCAN+rVV10, with Löwdin's projections of the states", "program": "our DFT code", "known_error": "In our tests on 61 crystals, our DFT code and VASP agreed within 0.05 eV on a centre and 1 point on a share nine times in ten, but another choice of orbitals often changes a share by 10 to 60% of itself, and typically moves a centre by 0.1 eV, or by 0.3 for an early metal's d and 0.7 for a metal's p."}, "notes": ["Our DFT code projects the states on free atoms' orbitals, made orthogonal by Löwdin's method, and our own script averages over energy, so counts and shares are approximate.", "A shell's centre is the mean energy of the middle 80% of its filled states, over all its element's atoms, and its marks are the means around their 10% and 90% points. Its count includes its share of the bonds, so a formally empty shell has one too.", "Energies are from the valence-band top, and states are counted down to −17 eV. A shell may have gaps between its marks, so its centre is a mean and needn't be a level. Weight in a distant band can pull a mark far out, and the centre too.", "The shares of the highest filled and the lowest empty state are means over any states that are degenerate with them. Those within 0.3 eV can differ, since a flatter band nearby can outweigh that state.", "The rest of the states lies in shells that aren't named, such as most elements' outer s, or in no orbital, as between the atoms.", "These states are calculated without spin–orbit coupling, which would split Po 6p and Se 4p, and could mix or swap the make-up of the band edges.", "The remaining notes are on the crystal's structure and ground state.", "Rough estimates, from structures that learned potentials relaxed, put some other structures of this formula higher, and DFT didn't calculate them.", "Nearly all the compounds of Po from which the hull is built are copies of like elements' compounds, so a missing competing phase is likelier than usual.", "The ground state's two gaps alone don't show whether spin–orbit coupling has inverted the bands.", "Without spin–orbit coupling, the gap in r²SCAN+rVV10 of a compound of Pb, Bi or Po can be far wider than the real one, as it is in PbTe and Bi₂Te₃.", "With spin–orbit coupling a gap in r²SCAN+rVV10 is usually too narrow, unless the bands are inverted, so it needn't be nearer the real one than the gap without."], "values": {"filled_shells": {"Po 6p": {"electrons_per_atom": 3.7, "centre_eV": -3.04, "lower_mark_eV": -6.7, "upper_mark_eV": -0.8}, "Se 4p": {"electrons_per_atom": 4.3, "centre_eV": -3.21, "lower_mark_eV": -6.2, "upper_mark_eV": -0.9}}, "shares_within_0.3_eV_of_the_valence_band_top_percent": {"Se 4p": 50, "Po 6p": 43, "the rest": 6}, "shares_within_0.3_eV_of_the_conduction_band_bottom_percent": {"Po 6p": 60, "Se 4p": 29, "the rest": 11}, "shares_of_the_highest_filled_state_percent": {"Se 4p": 47, "Po 6p": 46, "the rest": 6}, "shares_of_the_lowest_empty_state_percent": {"Po 6p": 63, "Se 4p": 25, "the rest": 13}}, "structure": {"cell": {"a": 4.188, "b": 4.424, "c": 11.323, "alpha": 88.31, "beta": 89.6, "gamma": 62.54}, "sites": [["Po", "1a", 0, 0, 0], ["Po", "1a", -0.0033, 0.9803, 0.5206], ["Po", "1a", 0.6728, 0.6909, 0.3396], ["Se", "1a", 0.4231, 0.2261, 0.6866], ["Se", "1a", 0.4366, 0.2047, 0.165], ["Se", "1a", 0.6492, 0.78, 0.8388]], "relaxed_in": "r²SCAN+rVV10", "starting_structure": "a guess, made by putting other elements into another crystal's structure, with its cell estimated from like compounds, by learned potentials and a fit to DFT's volumes"}, "ground_state": {"method": "r²SCAN+rVV10", "program": "our DFT code", "energy_above_hull_meV_per_atom": 1, "magnetic_order": "none"}, "run_times": {"this_property": ["Our DFT code, r²SCAN+rVV10 single point with density of states (6 atoms, 192 k-points, 1,050-point k-mesh for the density of states): 1.9 min on 16 vCPUs (Intel Xeon)."]}}